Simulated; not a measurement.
{"formula": "LiCaUN3", "space_group": "P2_1/m", "property": "relaxed structure and formation energy", "method": {"name": "r²SCAN", "program": "dft", "known_error": "On compounds of Pa to Cm in our tests, with or without rVV10, it missed over 50 measured formation enthalpies by 0.07 to 0.08 eV per atom and 147 volumes by 2.2% on average. Its competing phases and elements may have used any of our builds. Put on one zero, their energies agreed within 0.13 meV per atom in nine of ten, but about one magnetic run in fifty ended in another state."}, "notes": ["A learned potential took the relaxation's first steps, and DFT finished it. No distortion of lower symmetry was looked for, except any that an order of spins or orbitals brings, so the crystal may be unstable against one.", "The values with spin–orbit coupling rest on a further run, with no atom moved. All the others leave it out. With Pa to Cm we haven't tested the coupling's effect on the formation energy against measurement, and it can differ much between functionals and between programs.", "The hull is built from a list of measured and predicted phases of these elements, in the same method. Most of those were relaxed by a learned potential and then loosely by DFT, which in a few left the potential's cell as it was.", "In our tests the cohesive energies of Th to Cm missed by up to 1 eV per atom.", "A label such as N1 counts that element's sites, in the structure's order.", "The formation energy is relative to bcc Li, fcc Ca, α-U and N₂ molecules.", "Our list of phases has no other structure of this formula, so none was compared.", "In our tests against measurement, r²SCAN bound U₂N₃ too strongly, by 0.12 to 0.15 eV per atom, though it had UN's formation energy right.", "Uranium has no stable isotope, so this crystal is radioactive.", "The gap in r²SCAN is typically 20 to 30% too narrow, by our tests.", "With spin–orbit coupling a gap in r²SCAN is usually too narrow, so it needn't be nearer the real one than the gap without."], "structure": {"cell": {"a": 5.972, "b": 3.587, "c": 8.322, "beta": 102.66}, "sites": [["Li", "2e", 0.1573, 0.25, 0.046], ["Ca", "2e", 0.8677, 0.25, 0.3087], ["U", "2e", 0.6271, 0.25, 0.6774], ["N", "2e", 0.2932, 0.25, 0.4998], ["N", "2e", 0.463, 0.25, 0.2112], ["N", "2e", 0.9483, 0.25, 0.8157]], "relaxed_in": "r²SCAN", "before_relaxation": {"source": "a calculated one from the Alexandria database", "space_group": "P2_1/m", "cell": {"a": 6.022, "b": 3.585, "c": 8.386, "beta": 102.28}, "sites": [["Li", "2e", 0.1563, 0.25, 0.0473], ["Ca", "2e", 0.8668, 0.25, 0.3073], ["U", "2e", 0.6282, 0.25, 0.6762], ["N", "2e", 0.2945, 0.25, 0.4961], ["N", "2e", 0.4632, 0.25, 0.2126], ["N", "2e", 0.9495, 0.25, 0.8156]]}}, "values": {"formation_energy_eV_per_atom": -1.308, "energy_above_hull_meV_per_atom": 73, "cohesive_energy_eV_per_atom": 5.22, "band_gap_eV": 1.42, "gap_is_direct": false, "least_direct_gap_eV": 1.48, "density_g_per_cm3": 6.25, "volume_Å3_per_atom": 14.49, "magnetic_order": "none", "formation_energy_with_spin_orbit_eV_per_atom": -1.341, "band_gap_with_spin_orbit_eV": 1.09, "least_direct_gap_with_spin_orbit_eV": 1.13, "dimensions_of_bonding": 3, "is_polar": false, "nearest_neighbours_Å": {"U–N": 2.01, "Li–N": 2.03, "Ca–N": 2.37}, "neighbours": {"Li": "4 N (1 at 2.03, 1 at 2.05 and 2 at 2.29 Å, the nearest two 155° apart) [LiN₄, with angles of 88, 103, 107 and 155°]", "Ca": "6 N at 2.37 to 2.71 Å [CaN₆ octahedron, uneven bonds, angles 75 to 112°]", "U": "6 N at 2.01 to 2.43 Å, 2 Li at 2.98 Å, 4 Ca (2 at 3.48 and 2 at 3.49 Å) and 4 U (2 at 3.50 and 2 at 3.59 Å) [UN₆ octahedron, uneven bonds, angles 75 to 114°]", "N1": "3 U (1 at 2.21 and 2 at 2.43 Å) and 3 Ca (1 at 2.69 and 2 at 2.71 Å)", "N2": "1 Li at 2.03 Å, 2 U at 2.14 Å and 1 Ca at 2.37 Å", "N3": "1 U at 2.01 Å, 3 Li (1 at 2.05 and 2 at 2.29 Å) and 2 Ca at 2.45 Å"}, "shortest_distances_of_other_pairs_Å": {"Li–Li": 2.59, "Li–Ca": 3.07, "Ca–Ca": 3.59}, "lowest_mixture_of_other_formulas": [{"formula": "Ca3UN4", "space_group": "P2/c", "share_of_atoms": 0.444, "formation_energy_eV_per_atom": -1.511, "structure_is_by_analogy": true}, {"formula": "Li3UN3", "space_group": "Pm-3m", "share_of_atoms": 0.389, "formation_energy_eV_per_atom": -1.157, "structure_is_from": "OQMD"}, {"formula": "UN2", "space_group": "Fm-3m", "share_of_atoms": 0.167, "formation_energy_eV_per_atom": -1.558, "structure_is_from": "the Materials Project"}], "energy_above_that_mixture_meV_per_atom": 73}, "notes_on_the_results": {"notes": ["Through its 4 N, Li shares edges with 2 Li, 1 Ca and 2 U, and corners with 2 Li (Li–N–Li 103°), 5 Ca and 1 U. Through its 6 N, Ca shares edges with 1 Li, 4 Ca and 5 U, and corners with 5 Li and 3 U. Through its 6 N, U shares edges with 2 Li, 5 Ca and 4 U, and corners with 1 Li and 3 Ca.", "No moments survive from a start with parallel spins.", "The band gap is indirect, from the zone-boundary point k = (0, 0, 0.5) to the zone-boundary point k = (0.5, 0, −0.5). The least direct gap lies at a point near k = (0.2, 0, −0.03). Here k is in the reciprocal axes of the conventional cell."]}, "run_times": {"relaxation_and_ground_state": ["The learned potential PET-OMat, first guess at the structure, which DFT may not use (12 atoms): 13 s on 4 vCPUs (AMD EPYC).", "r²SCAN single point, 3 runs (12 atoms): from 9 s (36 k-points) to 24 s (240 k-points) on 4 vCPUs (Intel Xeon), summing to 49 s.", "r²SCAN relaxation (12 atoms, 60 k-points, 12 steps): 1.8 min on 4 vCPUs (Intel Xeon).", "r²SCAN single point with band energies (12 atoms, 60 k-points, bands at 113 k-points): 8 s on 16 vCPUs (Intel Xeon).", "r²SCAN single point with band energies, 2 runs (12 atoms, 60 k-points): 11 s (bands at 11 k-points) and 12 s (bands at 22 k-points) on 4 vCPUs (Intel Xeon).", "r²SCAN+SOC single point with band energies, 2 runs (12 atoms, 36 k-points): 17 s (bands at 15 k-points) and 19 s (with a search for the band edges over many further k-points) on 16 vCPUs (Intel Xeon).", "Together these used 24 vCPU-minutes."]}}